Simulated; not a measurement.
{"formula": "FeSe2", "space_group": "Pnnm", "property": "the elastic constants, and the bulk, shear and Young's moduli", "method": {"name": "small strains, starting from the crystal as relaxed in r²SCAN+D4", "program": "our DFT code", "run_in": "r²SCAN+D4", "as_run": ["Our DFT code strained the relaxed crystal, in r²SCAN+D4."], "in_general": "The cell is strained slightly along each independent direction, its atoms are relaxed, and the elastic constants are read from the stresses, in the ground state's own method and magnetic order. The moduli are Hill's means for a dense polycrystal at 0 K. They say how a perfect crystal gives at first, and nothing of when it yields or breaks. Our DFT code, VASP or ABINIT gives the forces and stresses, and our own scripts fit the constants to them. Outside our DFT code they also relax the atoms, and they correct VASP's stress for its cutoff."}, "notes": ["Our DFT code strained the relaxed crystal, in r²SCAN+D4."], "values": {"bulk_modulus_in_GPa": 128, "shear_modulus_in_GPa": 105, "Young's_modulus_in_GPa": 246}, "structure": {"cell": {"a": 4.766, "b": 5.739, "c": 3.569}, "sites": [["Fe", "2a", 0, 0, 0], ["Se", "4g", 0.2133, 0.3696, 0]], "relaxed_in": "r²SCAN+D4", "starting_structure": "a measured one from the Crystallography Open Database"}, "notes_on_the_results": {"notes": ["Elastic constants in GPa (atoms relaxed under strains of about 1%, x along a and y in the plane of a and b): C₁₁ = 253, C₁₂ = 42.7, C₁₃ = 83.6, C₂₂ = 319, C₂₃ = 37.6, C₃₃ = 251, C₄₄ = 80.3, C₅₅ = 113, C₆₆ = 121.", "A polycrystal, by Hill's mean: bulk modulus 128 GPa, shear modulus 105 GPa, Young's modulus 246 GPa, Poisson's ratio 0.18.", "A scan of these strained cells with the program dftd4 found no sharp step in D4."]}, "run_times": {"this_calculation": ["Our DFT code, r²SCAN+D4 relaxation in a fixed cell for the elastic constants, 7 runs (6 atoms, 480 k-points): from 9 s (1 step) to 42 s (3 steps) on 16 vCPUs, summing to 3.0 min.", "dftd4, D4 dispersion coefficients under strain (6 atoms): 1 s on 4 vCPUs (AMD EPYC).", "Together these used 48 vCPU-minutes."]}}